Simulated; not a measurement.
{"formula": "CsCuAm2S4", "space_group": "Cmcm", "property": "electric field gradients and quadrupole couplings", "method": {"name": "r²SCAN+rVV10", "program": "dft", "known_error": "In our tests on 74 crystals, none a known magnet or with a U, 83 quadrupole couplings lay typically 10% from the measured ones, but small ones can be far off, and in four salts with nearly degenerate d orbitals Fe's Mössbauer splittings were mostly 1.6 to 3 times too large."}, "notes": ["The gradients are for atoms at rest. Vzz is the tensor's principal value of largest size. A coupling is the size of eQVzz/h, for the isotope's tabulated quadrupole moment Q (Stone, IAEA, INDC(NDS)-0833, 2021). A site's number counts its element's sites in the structure's order.", "Spin–orbit coupling is left out, which can move the gradients at and beside Am. In our tests it moved some heavy elements' by next to nothing, and Bi's in Bi₂Se₃ by over half.", "The gradients are those of the magnetic state, whose order, uneven filling of the orbitals or slight distortion can give a site a gradient or an asymmetry that the structure's symmetry forbids. Where it makes a site's atoms differ, the largest is given. An NQR line leaves out the hyperfine field of that order, which would split it.", "The remaining notes are on the crystal's structure and ground state.", "Nearly all the compounds of Am from which the hull is built are copies of like elements' compounds, so a missing competing phase is likelier than usual.", "A partly filled 5f shell has several states in r²SCAN, and a calculation can end in one that is up to 0.1 eV per atom above the lowest, with another gap and another ranking of the magnetic orders. In our tests against measurement, r²SCAN bound trivalent americium too weakly, by about 0.8 eV for each Am atom, and tetravalent by 0.4. So it can make americium divalent where it really isn't.", "The ground state's moments on americium are the spins alone, without the orbital moments that spin–orbit coupling brings. In trivalent americium, the usual kind, the orbital moment cancels the spin, so americium may really have no moment.", "r²SCAN puts the filled 5f levels of americium too high and the empty ones too low, which can close a gap, and then makes its magnetic order unreliable.", "r²SCAN+rVV10 can give a metal moments that are too large, or that the real one lacks, and can choose the wrong order."], "caution": "Some of these results are doubtful; see the notes after them.", "structure": {"cell": {"a": 4.044, "b": 14.165, "c": 13.873}, "sites": [["Cs", "4c", 0, 0.1019, 0.25], ["Cu", "4c", 0, 0.8296, 0.25], ["Am", "8f", 0, 0.3661, 0.057], ["S", "4a", 0, 0, 0], ["S", "4c", 0, 0.4124, 0.25], ["S", "8f", 0, 0.2566, 0.6095]], "relaxed_in": "r²SCAN+rVV10", "starting_structure": "a guess, made by putting other elements into another crystal's structure, with its cell estimated from like compounds, by learned potentials and a fit to DFT's volumes"}, "values": {"sites": {"Cs": {"Vzz_1e21_V_per_m2": 5.32, "asymmetry": 0.78, "isotope": "133Cs", "quadrupole_coupling_size_MHz": 0.442, "highest_NQR_line_MHz": 0.088}, "Cu": {"Vzz_1e21_V_per_m2": -2.22, "asymmetry": 0.58, "Vzz_axis": "along a", "isotope": "63Cu", "quadrupole_coupling_size_MHz": 11.8, "highest_NQR_line_MHz": 6.23}, "Am": {"Vzz_1e21_V_per_m2": null}, "S1": {"Vzz_1e21_V_per_m2": -1.65, "asymmetry": 0.1, "isotope": "33S", "quadrupole_coupling_size_MHz": 2.77, "highest_NQR_line_MHz": 1.39}, "S2": {"Vzz_1e21_V_per_m2": 5.35, "asymmetry": 0.26, "isotope": "33S", "quadrupole_coupling_size_MHz": 8.97, "highest_NQR_line_MHz": 4.54}, "S3": {"Vzz_1e21_V_per_m2": 3.97, "asymmetry": 0.18, "isotope": "33S", "quadrupole_coupling_size_MHz": 6.66, "highest_NQR_line_MHz": 3.35}}}, "ground_state": {"method": "r²SCAN+rVV10", "program": "dft", "energy_above_hull_meV_per_atom": 0, "magnetic_order": "ferromagnetic"}, "notes_on_the_results": {"notes": ["In 10²¹ V/m², Vzz comes out as +4.97 (asymmetry 0.78) at Am. That isn't given as a value, since the f shell may be partly filled, and this calculation can't be relied on for which of its orbitals are filled.", "By Löwdin's projections, Cu's d orbitals hold 9.69 electrons, and dxy + dx²−y² − (dxz + dyz)/2 − dz² is −0.01, with z along the axis of Vzz. These counts move charge from anions to cations, so they compare only between sites with like neighbours, and to about 0.03 electron. A positive imbalance makes Vzz more positive, but uneven p orbitals, which aren't counted, often outweigh it.", "At Cs, S1, S2 and S3, a coarser mesh of k-points may change the gradient by up to a quarter, or by 0.04 × 10²¹ V/m² where it is small.", "The remaining notes are on the crystal's structure and ground state.", "Spin–orbit coupling takes the ground state's density of states at the Fermi level from 0.61 to 0.80 per eV per atom. So large a change may come from a sharp peak, and is then unreliable."]}, "run_times": {"this_property": ["r²SCAN+rVV10 single point with electric field gradients, 2 runs (16 atoms, spin-polarised): 94 s (576 k-points) and 1.9 min (240 k-points) on 16 vCPUs.", "r²SCAN+rVV10 single point (16 atoms, 240 k-points, spin-polarised): 54 s on 16 vCPUs (AMD EPYC).", "Together these used 70 vCPU-minutes."]}}